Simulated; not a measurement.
{"formula": "C12H10Cu2N4O8", "space_group": "P2_1/c", "property": "refractive index and optical absorption", "method": {"name": "r²SCAN+rVV10 by independent particles, moved to HSE06's gap, without excitons, local fields, phonons or spin–orbit coupling", "program": "dft", "known_error": "We have no test on magnets, and in our tests on 54 other crystals with direct gaps over 1.2 eV, it missed the refractive index measured below the gap by 3% on average."}, "notes": ["In a magnet one shift for all transitions is crude, and those within an ion's own shell, which colour many such crystals, are missing. Local fields would lower the index and the absorption most for light polarised perpendicular to its layers. In our tests on four layered semiconductors, that index less the one within the layers was 0.2 to 0.6 too high, so a large birefringence may be half the real one, and a small one many times too small or of the wrong sign.", "The onsets share the error of HSE06's gap. In our tests on nine magnetic oxides of copper, HSE06's gap was always wider than the measured one, by 1.4 eV on average.", "The remaining notes are on the crystal's structure and ground state.", "r²SCAN binds monovalent Cu in oxides too weakly against divalent Cu and the metal, by about 0.1 eV for each Cu atom in our test against measurement. So it makes Cu₂O unstable against CuO and Cu, though the real one is stable.", "Without a U, the gap in r²SCAN+rVV10 of a compound with moments on an open d shell can be several times too narrow.", "r²SCAN+rVV10 can choose the wrong magnetic order, or give one to a crystal that really has none."], "structure": {"cell": {"a": 8.704, "b": 7.976, "c": 11.022, "beta": 115.2}, "sites": [["Cu", "4e", 0.0554, 0.1906, 0.2184], ["C", "4e", 0.091, 0.5105, 0.5227], ["C", "4e", 0.1212, 0.5744, 0.1538], ["C", "4e", 0.3078, 0.636, 0.4941], ["C", "4e", 0.3214, 0.1227, 0.4673], ["C", "4e", 0.3582, 0.0465, 0.178], ["C", "4e", 0.4215, 0.5612, 0.6111], ["O", "4e", 0.0372, 0.0519, 0.6536], ["O", "4e", 0.1049, 0.7174, 0.1976], ["O", "4e", 0.2498, 0.2418, 0.3834], ["O", "4e", 0.4353, 0.1433, 0.5808], ["N", "4e", 0.1405, 0.6094, 0.4496], ["N", "4e", 0.1915, 0.0704, 0.1338], ["H", "4e", 0.2178, 0.5656, 0.1141], ["H", "4e", 0.274, -0.0048, 0.4313], ["H", "4e", 0.3495, 0.7162, 0.4343], ["H", "4e", 0.4401, 0.1117, 0.2683], ["H", "4e", 0.4439, 0.0855, 0.8524]], "relaxed_in": "r²SCAN+rVV10", "starting_structure": "a measured one from the Crystallography Open Database"}, "values": {"refractive_index_at_long_wavelengths": 1.8, "electronic_permittivity": 3.23, "refractive_index_at_589_nm": 1.85, "refractive_index_at_589_nm_by_polarisation": {"along b": 1.76, "at 18° from c": 1.82, "at 43° from a": 1.96}, "birefringence_at_long_wavelengths": 0.172, "birefringence_at_589_nm": 0.195, "abbe_number": 18, "onset_of_direct_absorption_at_1_per_μm_eV": 3.43, "onset_above_band_gap_eV": 0.02, "onset_of_direct_absorption_at_10_per_μm_eV": 3.5, "direct_absorption_at_589_nm_per_μm": 0, "efficiency_of_an_ideal_solar_cell_0.5_μm_thick_by_direct_absorption_percent": 1.5}, "ground_state": {"method": "r²SCAN+rVV10", "program": "dft", "energy_above_hull_meV_per_atom": 236, "magnetic_order": "antiferromagnetic"}, "notes_on_the_results": {"notes": ["Every transition is moved up by 1.67 eV, which makes the least direct gap 3.43 eV, as in HSE06. That is also its band gap, to within 0.02 eV.", "The transition across r²SCAN+rVV10's least direct gap, at Γ, is weak: its Kane energy 2|p|²/m is 0.02 eV, as a mean over polarisations. That is summed over the 2 transitions within about 0.03 eV of the lowest. The first transition at that point whose mean Kane energy is 1 eV or more lies 2.21 eV higher. But absorption is strong just above that gap, so the transition across the least direct gap doesn't describe the edge.", "The polarisations' onsets lie close together: their spread, from where one reaches 1 per μm to where all do, is 0.08 eV.", "Up to 10 eV, the mean ε₂, smoothed by 0.1 eV, has peaks of 1.4 at 3.6 eV, 3.6 at 5.6 eV and 3.0 at 8.1 eV.", "The remaining notes are on the crystal's structure and ground state.", "Its volume ends 7% smaller than in the measured structure from which it began. The calculation leaves out thermal and zero-point expansion."]}, "run_times": {"this_property": ["HSE06 single point with band energies (72 atoms, 18 k-points, bands at 7 k-points, spin-polarised): 2.2 min on 32 vCPUs (AMD EPYC).", "r²SCAN+rVV10 single point with independent-particle optics (72 atoms, 60 k-points, 30-point k-mesh for the optics, 334 bands, k·p interpolation between the k-points, spin-polarised): 3.1 min on 16 vCPUs (AMD EPYC).", "r²SCAN+rVV10 single point with independent-particle optics (72 atoms, 60 k-points, 1 k-point for the optics, 93 empty bands, spin-polarised): 3.9 min on 16 vCPUs (AMD EPYC).", "Together these used 3.0 vCPU-hours."]}}